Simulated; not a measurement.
{"formula": "BaMg2", "space_group": "P6_3/mmc", "property": "relaxed structure and formation energy", "method": {"name": "r²SCAN", "program": "dft", "known_error": "On alloys and other crystals with few anions or none in our tests, it missed measured formation enthalpies by 0.05 eV per atom and volumes by 1.5% on average."}, "notes": ["A learned potential took the relaxation's first steps, and DFT finished it. No distortion of lower symmetry was looked for, except any that an order of spins or orbitals brings, so the crystal may be unstable against one.", "The hull is built from a list of measured and predicted phases of these elements, in the same method. Most of those were relaxed by a learned potential and then loosely by DFT, which in a few left the potential's cell as it was.", "The states at the Fermi level are averaged over about 0.1 eV.", "A label such as Mg1 counts that element's sites, in the structure's order.", "The formation energy is relative to bcc Ba and hcp Mg."], "structure": {"cell": {"a": 6.677, "c": 10.549}, "sites": [["Ba", "4f", "1/3", "2/3", 0.0556], ["Mg", "2a", 0, 0, 0], ["Mg", "6h", 0.8403, 0.6806, 0.25]], "relaxed_in": "r²SCAN", "before_relaxation": {"source": "a measured one from the Crystallography Open Database", "space_group": "P6_3/mmc", "cell": {"a": 6.67, "c": 10.602}, "sites": [["Ba", "4f", "1/3", "2/3", 0.0572], ["Mg", "2a", 0, 0, 0], ["Mg", "6h", 0.8376, 0.6752, 0.25]]}}, "values": {"formation_energy_eV_per_atom": -0.097, "energy_above_hull_meV_per_atom": 0, "cohesive_energy_eV_per_atom": 1.92, "band_gap_eV": 0.0, "states_at_fermi_level_per_eV_per_atom": 0.82, "unenhanced_sommerfeld_coefficient_mJ_per_K2_per_mol_of_atoms": 1.94, "density_g_per_cm3": 3.03, "volume_Å3_per_atom": 33.94, "magnetic_order": "none", "dimensions_of_bonding": 3, "is_polar": false, "nearest_neighbours_Å": {"Mg–Mg": 3.2, "Ba–Mg": 3.8}, "neighbours": {"Ba": "12 Mg (3 at 3.80, 3 at 3.90 and 6 at 3.92 Å) and 4 Ba (3 at 4.03 and 1 at 4.10 Å)", "Mg1": "6 Mg at 3.22 Å and 6 Ba at 3.90 Å [icosahedron]", "Mg2": "6 Mg (2 at 3.20, 2 at 3.22 and 2 at 3.48 Å) and 6 Ba (2 at 3.80 and 4 at 3.92 Å) [icosahedron]"}, "lowest_mixture_of_other_formulas": [{"formula": "Ba6Mg23", "space_group": "Fm-3m", "share_of_atoms": 0.725, "formation_energy_eV_per_atom": -0.084, "structure_is_from": "the Materials Project"}, {"formula": "Ba2Mg", "space_group": "I4/mmm", "share_of_atoms": 0.275, "formation_energy_eV_per_atom": -0.041, "structure_is_by_analogy": true}], "energy_above_that_mixture_meV_per_atom": -25}, "measured": ["Measured at an unlisted temperature: a = 6.670 Å and c = 10.602 Å (Amerioun et al., Inorganic Chemistry, 2004; COD 4311321). The relaxed volume is 0.3% smaller. In the measured cell, the relaxed fractional coordinates put every atom within 0.04 Å of its measured place.", "The measured melting point is 880 K, from published liquidus curves (assessed by the Alloy Phase Diagram Program).", "Measured: formation enthalpy -6.4 kJ/mol (Laves phase).", "Measured: volume 34.16 Å³/atom (diffraction).", "Measured: volume 34.04 Å³/atom (293 K, diffraction)."], "notes_on_the_results": {"notes": ["Learned potentials relaxed some other structures of this formula and put them higher, and DFT didn't calculate them, so one may still be lower. The nearest are in space groups Fd-3m and Imma, and are estimated to lie about 10 and 65 meV per atom higher.", "The relaxed crystal is itself among the listed phases, one from the Materials Project, and the Materials Project or the COD lists a sample in its space group.", "No lower state came from starting with parallel or opposed spins."]}, "run_times": {"relaxation_and_ground_state": ["r²SCAN single point, 9 runs (12 atoms): from 5 s (144 k-points, light settings) to 1.7 min (108 k-points, spin-polarised, light settings) on 4 vCPUs (AMD EPYC), summing to 6.1 min.", "r²SCAN single point, 2 runs (24 atoms, 72 k-points, spin-polarised, light settings): 68 s to 2.4 min each on 16 vCPUs.", "r²SCAN relaxation (12 atoms, 144 k-points, 4 steps): 10 s on 16 vCPUs (AMD EPYC).", "r²SCAN single point with band energies (12 atoms, 144 k-points, bands at 74 k-points): 7 s on 16 vCPUs (AMD EPYC).", "Together these used 85 vCPU-minutes."]}}